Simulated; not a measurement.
{"formula": "RbBrF6", "space_group": "R-3", "property": "orbital make-up of the electronic states", "method": {"name": "r²SCAN, with Löwdin's projections of the states", "program": "our DFT code", "known_error": "In our tests on 61 crystals, our DFT code and VASP agreed within 0.05 eV on a centre and 1 point on a share nine times in ten, but another choice of orbitals often changes a share by 10 to 60% of itself, and typically moves a centre by 0.1 eV, or by 0.3 for an early metal's d and 0.7 for a metal's p."}, "notes": ["Our DFT code projects the states on free atoms' orbitals, made orthogonal by Löwdin's method, and our own script averages over energy, so counts and shares are approximate.", "A shell's centre is the mean energy of the middle 80% of its filled states, over all its element's atoms, and its marks are the means around their 10% and 90% points. Its count includes its share of the bonds, so a formally empty shell has one too.", "What a shell has below the lowest energy that is counted, as in the 2s bands of N, O and F, is left out, so its count can be short.", "Energies are from the valence-band top, and states are counted down to −12 eV, or −17 for Rb 4p. A shell may have gaps between its marks, so its centre is a mean and needn't be a level. Weight in a distant band can pull a mark far out, and the centre too.", "The shares of the highest filled and the lowest empty state are means over any states that are degenerate with them. Those within 0.3 eV can differ, since a flatter band nearby can outweigh that state.", "The rest of the states lies in shells that aren't named, such as most elements' outer s, or in no orbital, as between the atoms. Most metals' empty p shells aren't projected on, so their neighbours' counts and shares take in part of that weight.", "These states are calculated without spin–orbit coupling, which would split Br 4p and Rb 4p.", "The remaining notes are on the crystal's structure and ground state.", "The gap of a halide in r²SCAN is typically 25 to 35% too narrow, by our tests."], "structure": {"cell": {"a": 7.639, "c": 7.58}, "sites": [["Rb", "3a", 0, 0, 0], ["Br", "3b", 0, 0, 0.5], ["F", "18f", 0.0597, 0.2216, 0.6466]], "relaxed_in": "r²SCAN", "starting_structure": "a calculated one from the Alexandria database"}, "values": {"filled_shells": {"Rb 4p": {"electrons_per_atom": 6.0, "centre_eV": -7.26, "lower_mark_eV": -7.5, "upper_mark_eV": -6.7}, "Br 4p": {"electrons_per_atom": 2.2, "centre_eV": -7.01, "lower_mark_eV": -7.5, "upper_mark_eV": -6.8}, "F 2p": {"electrons_per_atom": 5.4, "centre_eV": -2.62, "lower_mark_eV": -5.4, "upper_mark_eV": -1.4}}, "shares_within_0.3_eV_of_the_valence_band_top_percent": {"F 2p": 81, "the rest": 18}, "shares_within_0.3_eV_of_the_conduction_band_bottom_percent": {"Br 4p": 52, "F 2p": 43, "the rest": 6}, "shares_of_the_highest_filled_state_percent": {"F 2p": 82, "the rest": 18}, "shares_of_the_lowest_empty_state_percent": {"Br 4p": 52, "F 2p": 42, "the rest": 6}}, "ground_state": {"method": "r²SCAN", "program": "our DFT code", "energy_above_hull_meV_per_atom": 0, "magnetic_order": "none"}, "notes_on_the_results": {"notes": ["The highest energy at which Rb 4p holds most of the states is −7.18 eV, with no empty range between that and the next filled states."]}, "run_times": {"this_property": ["Our DFT code, r²SCAN single point with density of states (8 atoms, 5×5×5 k-mesh, 11×11×11 k-mesh for the density of states): 8 s on 16 vCPUs (Intel Xeon)."]}}